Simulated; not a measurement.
{"formula": "Mn2B2C10O11Br2", "space_group": "C2/c", "property": "magnetic ground state among collinear orders", "method": {"name": "r²SCAN+rVV10", "program": "dft", "known_error": "On insulators without a U in our tests, it told rightly whether a magnet has a net moment or is an antiferromagnet in 124 of 135, missed measured ordered moments by 0.4 μB on average, and gave an order to 9 of 22 that really have none. Its competing phases and elements may have used any of our builds. Put on one zero, their energies agreed within 0.13 meV per atom in nine of ten, but about one magnetic run in fifty ended in another state."}, "notes": ["In a crystal of molecules, the gap in r²SCAN+rVV10 was typically 35 to 45% narrower than by G₀W₀ in our tests."], "structure": {"cell": {"a": 24.762, "b": 6.13, "c": 12.845, "beta": 119.86}, "sites": [["Mn", "8f", 0.1299, 0.0079, 0.2827], ["B", "8f", 0.0615, 0.1261, 0.8157], ["C", "8f", 0.0806, 0.2508, 0.2282], ["C", "8f", 0.0833, 0.1176, 0.6348], ["C", "8f", 0.1616, 0.1161, 0.4349], ["C", "8f", 0.1734, 0.2467, 0.8429], ["C", "8f", 0.1882, 0.1261, 0.2506], ["O", "4e", 0, 0.9129, 0.25], ["O", "8f", 0.0504, 0.4037, 0.196], ["O", "8f", 0.0528, 0.1933, 0.5423], ["O", "8f", 0.1789, 0.1831, 0.5293], ["O", "8f", 0.1996, 0.4063, 0.8814], ["O", "8f", 0.2232, 0.2033, 0.2286], ["Br", "8f", 0.0838, 0.3231, 0.9534]], "relaxed_in": "r²SCAN+rVV10", "starting_structure": "a measured one from the Crystallography Open Database"}, "values": {"magnetic_order": "none", "kind_of_order_is_decided_in_this_method": true, "net_moment_μB_per_formula_unit": 0.0}, "ground_state": {"method": "r²SCAN+rVV10", "program": "dft", "energy_above_hull_meV_per_atom": 537}, "notes_on_the_results": {"notes": ["Its volume ends 6% smaller than in the measured structure from which it began. The calculation leaves out thermal and zero-point expansion.", "No moments survive from a start with parallel spins."]}}